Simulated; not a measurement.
{"formula": "LuSc2N3", "space_group": "P-3m1", "property": "spin–orbit splittings at the band edges", "method": {"name": "r²SCAN with spin–orbit coupling", "program": "dft", "known_error": "In our tests on 11 semiconductors with no atom heavier than tellurium, r²SCAN's split-off energies were typically 5% under the measured ones (in Carrier and Wei, arXiv:cond-mat/0403409), while its gaps are usually too narrow, and its spin splittings have had only one test against measurement (Sakano et al., arXiv:1205.3005)."}, "notes": ["The bands, and so the gap, were made self-consistent with spin–orbit coupling, with no atom moved.", "The crystal has an inversion, which with time reversal keeps every level twofold, so no band's spins are split."], "caution": "The crystal's structure or ground state is in some doubt; see the notes after the results.", "structure": {"cell": {"a": 3.24, "c": 7.928}, "sites": [["Lu", "1a", 0, 0, 0], ["Sc", "2d", "1/3", "2/3", 0.3376], ["N", "1b", 0, 0, 0.5], ["N", "2d", "1/3", "2/3", 0.8256]], "relaxed_in": "r²SCAN", "starting_structure": "a calculated one from the Open Quantum Materials Database"}, "values": {"r²SCAN_gap_without_the_coupling_eV": 0.22, "r²SCAN_gap_with_the_coupling_eV": 0.2, "valence_top_at": "Γ", "conduction_bottom_at": "M", "valence_spin_splitting_meV": 0, "valence_spin_splitting_coefficient_α_eV_Å": 0, "conduction_spin_splitting_meV": 0, "conduction_spin_splitting_coefficient_α_eV_Å": 0}, "ground_state": {"method": "r²SCAN", "program": "dft", "energy_above_hull_meV_per_atom": 20, "magnetic_order": "none"}, "notes_on_the_results": {"notes": ["Without the coupling, the valence edge at Γ has three levels within 22 meV. With it, the second pair of levels there lies 23 meV lower than the first, and the third 23 meV lower. The closest fit to one threefold level has a split-off energy of under 1 meV. That doesn't count as a value, since unrelated levels can fit so small an energy by chance.", "Without the coupling, the conduction edge isn't a threefold level that lies clear of the other bands, so it gets no split-off energy.", "The remaining notes are on the crystal's structure and ground state.", "In r²SCAN, a gap as narrow as this crystal's is often half the real one, or less."]}, "run_times": {"this_property": ["r²SCAN+SOC single point with band energies (6 atoms, 243 k-points, with a search for the band edges over many further k-points): 11 s on 16 vCPUs (Intel Xeon)."]}}